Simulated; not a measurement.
{"formula": "Y2Mg", "space_group": "P4/mmm", "property": "magnetic ground state among collinear orders", "method": {"name": "r²SCAN", "program": "dft", "known_error": "On metals with no moment on V to Ni or in an f shell in our tests, it told rightly whether a magnet has a net moment or is an antiferromagnet in 4 of 7, gave moments to 7 of 18 that have no magnetic order, and made weak magnets' moments several times too large. Its competing phases and elements may have used any of our builds. Put on one zero, their energies agreed within 0.13 meV per atom in nine of ten, but about one magnetic run in fifty ended in another state."}, "notes": ["The moments are spins alone, and a site's is that within a sphere whose radius is about 0.4 of its atom's shortest bond.", "A label such as Y1 counts that element's sites, in the structure's order.", "r²SCAN can give a metal moments that are too large, or that the real one lacks, and can choose the wrong order."], "caution": "Some of these results are doubtful; see the notes after them.", "structure": {"cell": {"a": 3.785, "c": 12.462}, "sites": [["Y", "1a", 0, 0, 0], ["Y", "1d", 0.5, 0.5, 0.5], ["Y", "2g", 0, 0, 0.3116], ["Mg", "2h", 0.5, 0.5, 0.1548]], "relaxed_in": "r²SCAN", "starting_structure": "a calculated one from the Alexandria database"}, "values": {"magnetic_order": "ferrimagnetic", "kind_of_order_is_decided_in_this_method": false, "net_moment_μB_per_formula_unit": 0.23, "magnetisation_T": 0.031, "site_moments_μB": {"Y1": 0.16, "Y3": [0.32, -0.32], "Mg": [0.04, -0.04]}, "spin_polarisation_at_fermi_level_percent": -3, "list_of_orders": [{"order": "spins opposed in all of the Y3–Y3 pairs at 4.90 Å and all at 7.24 Å (0.3 μB on only half of the Y)", "energy_meV_per_magnetic_atom": -3.1}, {"order": "spins opposed in all of the Y3–Y3 pairs at 4.90 Å (0.3 μB on only 1/4 of the Y)", "energy_meV_per_magnetic_atom": -2.2}, {"order": "parallel spins (0.3 to 0.5 μB on only 3/4 of the Y)", "energy_meV_per_magnetic_atom": 0}]}, "ground_state": {"method": "r²SCAN", "program": "dft", "energy_above_hull_meV_per_atom": 17}, "notes_on_the_results": {"notes": ["By their coarse meshes of k-points, the list's energies can be several meV off.", "The polarisation is averaged over about 0.1 eV, and is negative since it favours the minority spin.", "Another structure of this formula, one from the Materials Project in space group Cmcm, lies 8 meV per atom below the crystal.", "The magnetic order is undecided, since most of the net moment is that of Y spins, alone or in chains or layers, on which the other spins' couplings largely cancel, and no order was obtained that differs only in that these alternate. The values are for the one that ends lowest. Spins are parallel out to 3.79 Å, and opposed in all of the Y3–Y3 pairs at 4.70 Å and in none at 5.35 Å. That leaves out the Y atoms with smaller moments.", "This is the lowest state found from 15 collinear starts. The list's distances and energies, per magnetic atom, are from rougher runs with fewer k-points, on the structure relaxed from parallel spins. The order that ends lowest has half of Y1–Y3 at 3.89 Å, all of Y3–Y3 at 4.90 Å and all at 7.24 Å opposed. With the two compared states relaxed and with the full k-points, this state lies 11.3 meV per magnetic atom below parallel spins. The list leaves out further states, from +0.4 up. The atoms that count as magnetic here are half of the Y.", "In its magnetic order, a distortion shifts atoms by up to 0.02 Å, which is averaged out in the structure that is given."]}}